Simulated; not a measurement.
{"formula": "Pt7SnGe2", "space_group": "I4/mmm", "property": "band gap", "method": {"name": "HSE06, without phonons or spin–orbit coupling", "program": "dft", "known_error": "In our tests HSE06 closed several narrow gaps, of up to 0.3 eV, and an optical one of 0.75 eV. A zero can also be false where the real crystal has a lower symmetry."}, "structure": {"cell": {"a": 4.023, "c": 20.309}, "sites": [["Pt", "2a", 0, 0, 0], ["Pt", "4d", 0, 0.5, 0.25], ["Pt", "8g", 0, 0.5, 0.1006], ["Sn", "2b", 0, 0, 0.5], ["Ge", "4e", 0, 0, 0.1743]], "relaxed_in": "r²SCAN", "starting_structure": "a calculated one from the Alexandria database"}, "values": {"band_gap_eV": 0.0, "band_gap_with_spin_orbit_eV": null}, "ground_state": {"method": "r²SCAN", "program": "dft", "energy_above_hull_meV_per_atom": 18, "band_gap_eV": 0.0, "band_gap_with_spin_orbit_eV": 0.0, "magnetic_order": "none"}, "notes_on_the_results": {"notes": ["HSE06 with spin–orbit coupling wasn't run, since so plain a metal would have no gap with it either."]}, "run_times": {"this_property": ["HSE06 single point with band energies (10 atoms, 147 k-points, bands at 10 k-points): 30 s on 16 vCPUs (AMD EPYC)."]}}